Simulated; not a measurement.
{"formula": "ScRhSn4", "space_group": "I4/mcm", "property": "optical response and colour of a metal", "method": {"name": "r²SCAN", "program": "dft", "known_error": "In our tests on 21 metals, its reflectance near 633 nm missed the measured one by 4 percentage points in the median, but by 19 to 28 in copper, TiN and AuAl₂, and in an earlier test by 38 in VN."}, "notes": ["The spectrum is that of independent particles, without local fields or spin–orbit coupling. The free electrons' damping isn't calculated, but taken as 0.1 eV. The transitions between bands are smeared by 0.1 eV, and their lifetimes, which would smooth peaks and dips, are left out.", "A reflectance is a flat surface's at normal incidence, and the colour is that of its mirror reflection in daylight. They and ε are means over polarisations. The film is free-standing and has that mean ε, and the sunlight is AM1.5G. The sphere is far smaller than the wavelength, and a value for a range is a mean over photon energy. The dip is the lowest clear local minimum from 390 to 750 nm, and its place is only rough.", "The lowest plasmon is taken as the first energy at which ε₁ rises through zero with an ε₂ under 2, or under 5 if that zero is sharp. The strongest peak of energy loss can lie far higher. Over 8 eV ε₁ often grazes zero, so the plasmon can be many eV wide, and another zero could have counted. Its energy hasn't been tested against measurement.", "The remaining notes are on the crystal's structure and ground state.", "r²SCAN puts grey tin, the reference for Sn, about 0.1 eV per atom too far below white tin, the metal (against the real difference in Mehl et al., arXiv:2010.07168). So a metal's formation energy can be about 0.1 eV too high for each Sn atom, as our fit to measured intermetallics also finds, with a wide scatter. That changes its energy above the hull only where elemental Sn is a competing phase."], "values": {"unscreened_plasma_energy_of_free_electrons_eV": 2.98, "least_unscreened_plasma_energy_over_polarisations_eV": 2.92, "polarisation_of_plasmon_and_onset": "none, as they are those of the mean ε", "lowest_plasmon_eV": 14.83, "interband_onset_eV": null, "reflectance_percent": {"450 nm": 51, "550 nm": 54, "633 nm": 55, "650 nm": 54}, "permittivity_at_633_nm": {"ε1": 2.2, "ε2": 24}, "dip_in_reflectance": {"wavelength_nm": 400, "reflectance_percent": 50}, "interband_ε2": {"0.5 eV": 92, "0.75 eV": 70, "1 eV": 38, "1.25 eV": 27, "1.5 eV": 21, "2 eV": 24, "3 eV": 17, "5 eV": 8.2}, "colour_CIELAB": {"L*": 79, "a*": 0, "b*": 4, "C*": 4}, "sunlight_absorbed_by_an_opaque_piece_percent": 41, "daylight_through_a_10_nm_film_percent": 21, "width_of_hyperbolic_range_eV": 0.0, "absorption_of_a_small_sphere_in_water_um2_per_um3": {"400 to 700 nm": 14, "700 to 1350 nm": 5.5}, "mean_interband_ε2_from_800_to_2500_nm": 47}, "structure": {"cell": {"a": 6.442, "c": 13.135}, "sites": [["Sc", "4a", 0, 0, 0.25], ["Rh", "4c", 0, 0, 0], ["Sn", "16l", 0.1677, 0.6677, 0.1104]], "relaxed_in": "r²SCAN", "starting_structure": "a calculated one from the Alexandria database"}, "ground_state": {"method": "r²SCAN", "program": "dft", "energy_above_hull_meV_per_atom": 92, "magnetic_order": "none"}, "notes_on_the_results": {"notes": ["The free electrons' plasma energy is 2.98 eV (3.0 across c and 2.9 along c). The mean ε₁ first rises through zero at 1.54 eV, but with an ε₂ of 21 that is too damped to count as a plasmon. The lowest zero that is sharp, or has little loss, is the plasmon at 14.83 eV.", "The mean ε₂ of the transitions between bands is already over 1 at 0.3 eV, the lowest energy that is looked at, so no onset is given. A clear window, in which it stays under 1 just above the plasmon, is looked for only where the plasmon lies under 5 eV.", "At 633 nm, by axis, ε is 3.8 + 23i across c and −0.83 + 25i along c. Depending on the polarisation, it reflects 54% across c and 58% along c, a contrast of 4 points.", "The absorption of a small sphere of it in water has no strong, clear peak between 0.5 and 5 eV, but rises to 66 μm² per μm³ by 5 eV. The sphere's plasmon needs ε₁ near −3.5 and a small ε₂.", "From 2.24 eV to 2.83 eV, ε₁ is negative for one polarisation and positive for another, and that is the widest of several such stretches. But to count as hyperbolic it has to be larger in size than ε₂ in both, and no such range is 0.05 eV wide. Within that stretch it comes nearest at 2.68 eV, where ε is 2.0 + 20i across c and −1.5 + 12i along c."]}, "run_times": {"this_property": ["r²SCAN single point with independent-particle optics (12 atoms, 245 k-points, 182 bands, k·p interpolation between the k-points): 2.2 min on 4 vCPUs (Intel Xeon)."]}}